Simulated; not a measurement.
{"formula": "YAsP4", "space_group": "P2_1/m", "property": "orbital make-up of the electronic states", "method": {"name": "r²SCAN, with Löwdin's projections of the states", "program": "our DFT code", "known_error": "In our tests on 61 crystals, our DFT code and VASP agreed within 0.05 eV on a centre and 1 point on a share nine times in ten, but another choice of orbitals often changes a share by 10 to 60% of itself, and typically moves a centre by 0.1 eV, or by 0.3 for an early metal's d and 0.7 for a metal's p."}, "notes": ["Our DFT code projects the states on free atoms' orbitals, made orthogonal by Löwdin's method, and our own script averages over energy, so counts and shares are approximate.", "A shell's centre is the mean energy of the middle 80% of its filled states, over all its element's atoms, and its marks are the means around their 10% and 90% points. Its count includes its share of the bonds, so a formally empty shell has one too.", "Energies are from the valence-band top, and states are counted down to −17 eV. A shell may have gaps between its marks, so its centre is a mean and needn't be a level. Weight in a distant band can pull a mark far out, and the centre too.", "The shares of the highest filled and the lowest empty state are means over any states that are degenerate with them. Those within 0.3 eV can differ, since a flatter band nearby can outweigh that state.", "The rest of the states lies in shells that aren't named, such as most elements' outer s, or in no orbital, as between the atoms. Most metals' empty p shells aren't projected on, so their neighbours' counts and shares take in part of that weight.", "The d shell of Y is wide enough to take in part of the neighbours' states, so its weight in the filled states can be too high."], "caution": "The crystal's structure or ground state is in some doubt; see the notes after the results.", "values": {"filled_shells": {"Y 4d": {"electrons_per_atom": 1.8, "centre_eV": -2.49, "lower_mark_eV": -8.9, "upper_mark_eV": -0.5}, "As 4s": {"electrons_per_atom": 1.7, "centre_eV": -10.33, "lower_mark_eV": -13.9, "upper_mark_eV": -5.1}, "As 4p": {"electrons_per_atom": 3.5, "centre_eV": -2.77, "lower_mark_eV": -7.5, "upper_mark_eV": -0.9}, "P 3p": {"electrons_per_atom": 3.5, "centre_eV": -3.7, "lower_mark_eV": -9.6, "upper_mark_eV": -0.8}}, "shares_within_0.3_eV_of_the_valence_band_top_percent": {"P 3p": 73, "Y 4d": 13, "As 4p": 8, "the rest": 5}, "shares_within_0.3_eV_of_the_conduction_band_bottom_percent": {"P 3p": 42, "Y 4d": 18, "As 4p": 17, "the rest": 23}, "shares_of_the_highest_filled_state_percent": {"P 3p": 78, "Y 4d": 16, "As 4p": 2, "the rest": 3}, "shares_of_the_lowest_empty_state_percent": {"P 3p": 45, "Y 4d": 16, "As 4p": 14, "the rest": 25}}, "structure": {"cell": {"a": 5.004, "b": 9.553, "c": 5.418, "beta": 101.84}, "sites": [["Y", "2e", 0.014, 0.25, 0.1562], ["As", "2e", 0.7368, 0.25, 0.6109], ["P", "4f", 0.2887, 0.0255, 0.9042], ["P", "4f", 0.3827, 0.0886, 0.5481]], "relaxed_in": "r²SCAN", "starting_structure": "a calculated one, made by putting other elements into a structure from the Materials Project or the Crystallography Open Database and relaxing it with the learned potential PET-OMat"}, "ground_state": {"method": "r²SCAN", "program": "our DFT code", "energy_above_hull_meV_per_atom": 15, "magnetic_order": "none"}, "notes_on_the_results": {"notes": ["The remaining notes are on the crystal's structure and ground state.", "In r²SCAN, a gap as narrow as this crystal's is often half the real one, or less."]}, "run_times": {"this_property": ["Our DFT code, r²SCAN single point with density of states (12 atoms, 108 k-points, 792-point k-mesh for the density of states): 24 s on 16 vCPUs (AMD EPYC)."]}}